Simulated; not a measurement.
{"formula": "CeFe2Si2", "space_group": "I4/mmm", "property": "electric field gradients and quadrupole couplings", "method": {"name": "r²SCAN", "program": "dft", "known_error": "In our tests on 74 crystals, none a known magnet or with a U, 83 quadrupole couplings lay typically 10% from the measured ones, but small ones can be far off, and in four salts with nearly degenerate d orbitals Fe's Mössbauer splittings were mostly 1.6 to 3 times too large."}, "notes": ["The gradients are for atoms at rest. Vzz is the tensor's principal value of largest size.", "Spin–orbit coupling is left out, which can move the gradients at and beside Ce. In our tests it moved some heavy elements' by next to nothing, and Bi's in Bi₂Se₃ by over half.", "The gradients are those of the magnetic state, whose order, uneven filling of the orbitals or slight distortion can give a site a gradient or an asymmetry that the structure's symmetry forbids. Where it makes a site's atoms differ, the largest is given.", "The remaining notes are on the crystal's structure and ground state.", "r²SCAN leaves the 4f electron of trivalent Ce at the Fermi level, which can make an insulator a metal. A partly filled 4f shell has several states in r²SCAN, and a calculation can end in one that is up to 0.1 eV per atom above the lowest.", "r²SCAN can give a metal moments that are too large, or that the real one lacks, and can choose the wrong order."], "caution": "Some of these results are doubtful; see the notes after them.", "structure": {"cell": {"a": 3.941, "c": 10.59}, "sites": [["Ce", "2a", 0, 0, 0], ["Fe", "4d", 0, 0.5, 0.25], ["Si", "4e", 0, 0, 0.3832]], "relaxed_in": "r²SCAN", "starting_structure": "a calculated one from the Materials Project"}, "values": {"sites": {"Ce": {"Vzz_1e21_V_per_m2": null}, "Fe": {"Vzz_1e21_V_per_m2": -1.82, "asymmetry": 0.0, "Vzz_axis": "along c"}, "Si": {"Vzz_1e21_V_per_m2": 2.61, "asymmetry": 0.0}}}, "ground_state": {"method": "r²SCAN", "program": "dft", "energy_above_hull_meV_per_atom": 0, "magnetic_order": "ferromagnetic"}, "notes_on_the_results": {"notes": ["In 10²¹ V/m², Vzz comes out as −2.24 (asymmetry 0.00) at Ce. That isn't given as a value, since the f shell may be partly filled, and this calculation can't be relied on for which of its orbitals are filled.", "By Löwdin's projections, Fe's d orbitals hold 6.72 electrons, and dxy + dx²−y² − (dxz + dyz)/2 − dz² is −0.07, with z along the axis of Vzz. These counts move charge from anions to cations, so they compare only between sites with like neighbours, and to about 0.03 electron. A positive imbalance makes Vzz more positive, but uneven p orbitals, which aren't counted, often outweigh it.", "At Si, a coarser mesh of k-points may change the gradient by up to a quarter, or by 0.04 × 10²¹ V/m² where it is small."]}, "run_times": {"this_property": ["r²SCAN single point with electric field gradients (5 atoms, 5,400 k-points, spin-polarised): 56 s on 16 vCPUs (AMD EPYC).", "r²SCAN single point with electric field gradients (5 atoms, 2,304 k-points, spin-polarised): 1.7 min on 4 vCPUs (AMD EPYC).", "r²SCAN single point (5 atoms, 1,152 k-points, spin-polarised): 62 s on 4 vCPUs (AMD EPYC).", "Together these used 26 vCPU-minutes."]}}